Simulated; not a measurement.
{"formula": "C8H8N6NiS2", "space_group": "P2_1/c", "property": "orbital make-up of the electronic states", "method": {"name": "r²SCAN+rVV10, with Löwdin's projections of the states", "program": "our DFT code", "known_error": "In our tests on 61 crystals, our DFT code and VASP agreed within 0.05 eV on a centre and 1 point on a share nine times in ten, but another choice of orbitals often changes a share by 10 to 60% of itself, and typically moves a centre by 0.1 eV, or by 0.3 for an early metal's d and 0.7 for a metal's p."}, "notes": ["Our DFT code projects the states on free atoms' orbitals, made orthogonal by Löwdin's method, and our own script averages over energy, so counts and shares are approximate.", "A shell's centre is the mean energy of the middle 80% of its filled states, over all its element's atoms, and its marks are the means around their 10% and 90% points. Its count includes its share of the bonds, so a formally empty shell has one too.", "Energies are from the valence-band top, and states are counted down to −12 eV. A shell may have gaps between its marks, so its centre is a mean and needn't be a level. Weight in a distant band can pull a mark far out, and the centre too.", "The shares of the highest filled and the lowest empty state are means over any states that are degenerate with them. Those within 0.3 eV can differ, since a flatter band nearby can outweigh that state.", "The rest of the states lies in shells that aren't named, such as most elements' outer s, or in no orbital, as between the atoms. Most metals' empty p shells aren't projected on, so their neighbours' counts and shares take in part of that weight.", "The remaining notes are on the crystal's structure and ground state.", "Without a U, the gap in r²SCAN+rVV10 of a compound with moments on an open d shell can be several times too narrow.", "r²SCAN+rVV10 can choose the wrong magnetic order, or give one to a crystal that really has none."], "caution": "Some of these results are doubtful; see the notes after them.", "values": {"filled_shells": {"Ni 3d": {"electrons_per_atom": 8.3, "centre_eV": -1.77, "lower_mark_eV": -4.5, "upper_mark_eV": -0.4}, "C 2p": {"electrons_per_atom": 2.6, "centre_eV": -5.13, "lower_mark_eV": -9.9, "upper_mark_eV": -0.9}, "N 2p": {"electrons_per_atom": 3.7, "centre_eV": -5.09, "lower_mark_eV": -10.3, "upper_mark_eV": -1.5}, "H 1s": {"electrons_per_atom": 0.6, "centre_eV": -7.48, "lower_mark_eV": -10.8, "upper_mark_eV": -5.1}, "S 3p": {"electrons_per_atom": 4.3, "centre_eV": -2.58, "lower_mark_eV": -6.5, "upper_mark_eV": -0.5}}, "shares_within_0.3_eV_of_the_valence_band_top_percent": {"S 3p": 31, "Ni 3d": 31, "N 2p": 27, "C 2p": 3, "H 1s": 1, "the rest": 9}, "shares_within_0.3_eV_of_the_conduction_band_bottom_percent": {"Ni 3d": 70, "S 3p": 12, "N 2p": 8, "C 2p": 4, "the rest": 6}, "shares_of_the_highest_filled_state_percent": {"Ni 3d": 34, "N 2p": 32, "S 3p": 22, "C 2p": 2, "H 1s": 1, "the rest": 10}, "shares_of_the_lowest_empty_state_percent": {"Ni 3d": 71, "S 3p": 9, "N 2p": 9, "C 2p": 4, "the rest": 6}, "other_spins_edge_below_the_valence_band_top_eV": 0.33, "other_spins_edge_above_the_conduction_band_bottom_eV": 2.07, "top_and_bottom_have_opposite_spins": true}, "structure": {"cell": {"a": 7.588, "b": 5.501, "c": 13.771, "beta": 108.01}, "sites": [["Ni", "2a", 0, 0, 0], ["C", "4e", 0.0646, 0.0151, 0.4001], ["C", "4e", 0.3482, 0.7111, 0.1281], ["C", "4e", 0.4158, 0.0703, 0.0873], ["C", "4e", 0.4633, 0.2672, 0.8345], ["N", "4e", 0.0827, 0.2078, 0.4379], ["N", "4e", 0.2738, 0.5772, 0.579], ["N", "4e", 0.4241, 0.0384, 0.861], ["H", "4e", 0.2631, 0.5587, 0.1337], ["H", "4e", 0.2962, 0.5369, 0.3477], ["H", "4e", 0.3566, 0.1104, 0.2916], ["H", "4e", 0.4071, 0.251, 0.056], ["S", "4e", 0.026, 0.7467, 0.3469]], "relaxed_in": "r²SCAN+rVV10", "starting_structure": "a measured one from the Crystallography Open Database"}, "ground_state": {"method": "r²SCAN+rVV10", "program": "our DFT code", "energy_above_hull_meV_per_atom": 195, "magnetic_order": "ferromagnetic", "kind_of_order_is_decided_in_this_method": false}, "notes_on_the_results": {"notes": ["What a shell has below the lowest energy that is counted, as in the 2s bands of N, O and F, is left out, so its count can be short. That limit may run through a band here, so the marks and centres of N 2p and H 1s may depend on it.", "The remaining notes are on the crystal's structure and ground state.", "Its volume ends 5% smaller than in the measured structure from which it began. The calculation leaves out thermal and zero-point expansion.", "The magnetic order is undecided, since the lowest states are too close to rank with confidence."]}, "run_times": {"this_property": ["Our DFT code, r²SCAN+rVV10 single point with density of states (50 atoms, 60 k-points, 400-point k-mesh for the density of states, spin-polarised): 3.4 min on 16 vCPUs (AMD EPYC)."]}}